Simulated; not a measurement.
{"formula": "SrPt", "space_group": "Pnma", "property": "orbital make-up of the electronic states", "method": {"name": "r²SCAN, with Löwdin's projections of the states", "program": "our DFT code", "known_error": "In our tests on 61 crystals, our DFT code and VASP agreed within 0.05 eV on a centre and 1 point on a share nine times in ten, but another choice of orbitals often changes a share by 10 to 60% of itself, and typically moves a centre by 0.1 eV, or by 0.3 for an early metal's d and 0.7 for a metal's p."}, "notes": ["Our DFT code projects the states on free atoms' orbitals, made orthogonal by Löwdin's method, and our own script averages over energy, so counts and shares are approximate.", "A shell's centre is the mean energy of the middle 80% of its filled states, over all its element's atoms, and its marks are the means around their 10% and 90% points. Its count includes its share of the bonds, so a formally empty shell has one too.", "Energies are from the Fermi level, and states are counted down to −12 eV. A shell may have gaps between its marks, so its centre is a mean and needn't be a level. Weight in a distant band can pull a mark far out, and the centre too.", "Densities of states are of both spins, and are converged to about 5%, except beside narrow peaks and in dips. Those at the Fermi level are averaged over about 0.1 eV, so beside a steep edge they take in its tail.", "The rest of the states lies in shells that aren't named, such as most elements' outer s, or in no orbital, as between the atoms. Most metals' empty p shells aren't projected on, so their neighbours' counts and shares take in part of that weight.", "The empty d shell of Sr is projected on for the shares, and not for the counts.", "The d shell of Sr is wide enough to take in part of the neighbours' states, so its weight at the Fermi level can be too high.", "These states are calculated without spin–orbit coupling, which would split Pt 5d."], "caution": "The crystal's structure or ground state is in some doubt; see the notes after the results.", "values": {"filled_shells": {"Pt 5d": {"electrons_per_atom": 9.5, "centre_eV": -2.16, "lower_mark_eV": -3.3, "upper_mark_eV": -0.9}}, "states_at_the_fermi_level_per_eV_per_atom": 0.077, "mean_states_per_eV_per_atom_in_ranges_from_the_fermi_level": {"−1.5 to 0 eV": 1.2, "−0.3 to 0 eV": 0.33, "0 to 0.3 eV": 0.039, "0 to 1.5 eV": 0.32}, "shares_at_the_fermi_level_percent": {"Pt 5d": 43, "Sr 4d": 27, "the rest": 30}, "states_at_the_fermi_level_per_eV_per_atom_of_its_element": {"Sr 4d": 0.041, "Pt 5d": 0.066}}, "structure": {"cell": {"a": 7.938, "b": 4.492, "c": 5.929}, "sites": [["Sr", "4c", 0.1808, 0.25, 0.1257], ["Pt", "4c", 0.0364, 0.25, 0.6246]], "relaxed_in": "r²SCAN", "starting_structure": "a calculated one from the Alexandria database"}, "ground_state": {"method": "r²SCAN", "program": "our DFT code", "energy_above_hull_meV_per_atom": 41, "magnetic_order": "none"}, "notes_on_the_results": {"notes": ["Within 1.5 eV of the Fermi level the density of states, per eV and atom and averaged over about 0.1 eV, is highest (2.20) at −1.25 eV. It stays above half of that from −1.68 to −1.07 eV, which reaches beyond those 1.5 eV. Within 1.5 eV of the Fermi level it is lowest (0.038) at +0.15 eV.", "The remaining notes are on the crystal's structure and ground state.", "The crystal lies 41 meV per atom above another structure of this formula, one built by analogy with a form of BaPt, in space group P6_3/mmc.", "The ground state's bands, in r²SCAN, touch or overlap only slightly, and that functional can close a real gap."]}, "run_times": {"this_property": ["Our DFT code, r²SCAN single point with density of states, 2 runs (8 atoms, 240 k-points, 1,485-point k-mesh for the density of states): 36 to 37 s each on 16 vCPUs (Intel Xeon).", "Of these, the runs added for the analysis of the shells (methods run: r²SCAN) used 9.6 vCPU-minutes.", "Of these, the runs added for the analysis of the Fermi level (methods run: r²SCAN) used 9.9 vCPU-minutes.", "A calculation may also rest on runs that weren't added for it."]}}